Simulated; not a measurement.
{"property": "XPS core-level shifts at a defect", "host": "silicon", "formula": "Si", "space_group": "Fd-3m", "defect": "C on a site of Si next to S on a site of Si", "symbol": "C_Si–S_Si(0)", "charge": 0, "series": ["Core-level shifts of C in silicon", "Core-level shifts of S in silicon", "Core-level shifts of the host's atoms around a guest on a site of Si next to S on a site of Si in silicon"], "method": "Every value is calculated by DFT, and not measured, in the plane-wave PAW program VASP 6.6.1. The cell has 216 sites, on a lattice from r²SCAN in our DFT code, with one mean-value k-point, a cutoff of 410 eV and the PAW files C, S_GW and Si_GW. The start is the lowest state of this charge in an earlier search of many sites, shapes and spins, in r²SCAN and HSE06. Its relaxation is in the meta-GGA r²SCAN, as a closed shell. That state's bonds, charges and core levels are used to choose at most three atoms, within 5.5 Å of the defect. On that structure, r²SCAN, the screened hybrid HSE06 and the GGA PBEsol give each one's binding energy as the difference of two total energies (ΔSCF), without and with a whole core hole. Its electron leaves the cell, the valence electrons relax, and the atoms and the other core electrons are held. The hole has no spin, and there is no spin–orbit coupling. Such an energy holds a constant of the PAW file, so only its shift is given, from a reference in the same supercell. Our own code aligns each cell with the perfect one by its far atoms' core levels, and takes out the potential of a charged defect's images, as Kumagai and Oba's point charges (Phys. Rev. B 89, 195205) in the crystal's calculated static permittivity. The warm-ups start from neutral atoms' density, which in a charged cell draws a harmless warning from VASP's mixer (BRMIX).", "definitions": "A positive shift is to a higher binding energy. It's that between two peaks of one sample, with one Fermi level, in the limit of few defects. A defect that moves the Fermi level also moves all the peaks together, which isn't counted. A charged defect's own potential is counted, with no screening by free carriers or by a nearby defect of the other sign. The initial-state part is from the Kohn–Sham core level in the ground state, and the screening part is the rest, which is negative where the electrons screen the hole better than at the reference. The final state is the one that an SCF with a closed shell reached, and there are no satellites, widths or intensities. Few atoms lie beside a dilute defect, so a shift doesn't show that its peak could be seen. A small v is a vacancy.", "lab_check": "This method missed its lab check, whose mark was a mean miss of 25%. On 36 shifts of a host's atom with one or two known bonds changed, r²SCAN's mean miss was 0.63 eV, or 56% of the measured shifts' mean size (59% in HSE06 and 52% in PBEsol). Of the 34 that were measured at 0.3 eV or more, it gave 33 the right sign and 1 almost no shift, but it gave the smaller shift of Si–H in silicon the wrong sign. All are lines of O, C, Si, Ge or As, so no metal's line was checked, and none was measured at a lone defect in a bulk crystal. They are of the same bond at a surface, at an interface or in a film, where its strain, screening and charge differ. Our shift was too large in 13 of the 14 where our defect was charged (mostly O–H), and too small in 15 of the 22 where it was neutral. On 6 shifts between two forms of a guest, mostly in heavily doped or implanted samples, r²SCAN's mean miss was 2.55 eV (89%), with every sign right. Most of that miss is from two shifts in SiO₂ between forms of opposite charge, which it made about 2.5 times too large.", "known_error": "In our tests in r²SCAN, a cell about twice as large moved 35 shifts at 16 charged defects by a mean 0.02 eV (1.5% of their mean size) and at most 0.08, and 12 shifts at 6 neutral ones by a mean 0.04 eV (6%) and at most 0.15, at a deep defect in silicon. A cutoff of 600 eV with harder PAW files for the light elements moved 20 shifts by a mean 0.01 eV (0.7%). Like atoms' core levels in the perfect cells differ by up to 0.04 eV, and mostly by under 0.01, so a shift of under 0.1 eV means little. Searching 61 defects again, with three times the random moves, found a lower state at 7 of their 183 stable charges (4%).", "notes": ["With one k-point, atoms that should be alike beside a deep defect in silicon can differ in their places and shifts, and the most shifted of them is the one given. ", "In our tests on a few gas molecules, the frozen core of this PAW file for S made S 2p shifts about 6% larger than all-electron ΔSCF's in PySCF.", "In our tests on a few gas molecules, the frozen core of this PAW file for Si made Si 2p shifts about 10% larger than all-electron ΔSCF's in PySCF with bonds to F or Cl, and about 20% with bonds to O."], "lines": [{"line": "C 1s", "atom": "C1", "which": "the defect's own C", "neighbours_in_r²SCAN": "3 Si at 1.86 to 1.87 Å", "against": "the line of C_Si(0) in the same crystal", "shift_eV": {"r²SCAN": -1.96, "HSE06": -2.08, "PBEsol": -1.76}, "agreement_between_methods": "The three methods agree on the sign. They span 0.32 eV, or 17% of their mean size.", "parts_in_r²SCAN_eV": {"initial_state": -1.81, "screening": -0.15}, "alignment_and_images_included_in_r²SCAN_eV": 0.0, "reference_sites_in_r²SCAN": [{"neighbours": "4 Si at 2.01 to 2.02 Å"}]}, {"line": "S 2p", "atom": "S2", "which": "the defect's own S", "neighbours_in_r²SCAN": "3 Si at 2.30 to 2.31 Å", "against": "the line of S_Si(0) in the same crystal", "note": "With the hole in the reference the far atoms feel only part of the charge that they do of a hole in the perfect crystal (62% in r²SCAN, 72% in HSE06 and 60% in PBEsol). So some charge may have fallen towards that hole, or another final state may lie close by, and this shift is less sure.", "shift_eV": {"r²SCAN": 0.15, "HSE06": 0.19, "PBEsol": 0.06}, "agreement_between_methods": "The three methods don't settle the sign, as at least one is within 0.1 eV of zero. They span 0.13 eV, or 98% of their mean size.", "parts_in_r²SCAN_eV": {"initial_state": -0.23, "screening": 0.38}, "alignment_and_images_included_in_r²SCAN_eV": -0.05, "reference_sites_in_r²SCAN": [{"neighbours": "4 Si at 2.39 to 2.49 Å"}]}, {"line": "Si 2p", "atom": "Si8", "which": "the Si whose bonds the defect changes most, or one of several such, which is on or near a site of its own, 2.3 Å from the nearest part of the defect", "neighbours_in_r²SCAN": "1 S at 2.31 Å and 3 Si at 2.33 to 2.37 Å", "against": "the line of Si in the perfect crystal", "shift_eV": {"r²SCAN": 0.85, "HSE06": 0.93, "PBEsol": 0.74}, "agreement_between_methods": "The three methods agree on the sign. They span 0.19 eV, or 23% of their mean size.", "parts_in_r²SCAN_eV": {"initial_state": 0.88, "screening": -0.03}, "alignment_and_images_included_in_r²SCAN_eV": -0.03, "reference_sites_in_r²SCAN": [{"neighbours": "4 Si at 2.36 Å"}]}], "structure_in_r²SCAN": {"shape": "One C lies 0.62 Å from a 4-fold site of Si, with 3 Si at 1.86 to 1.87 Å. One S lies on a 4-fold site of Si, with 3 Si at 2.30 to 2.31 Å. Those two atoms are 3.21 Å apart.", "largest_force_eV_per_Å": 0.03, "triplet_above_the_closed_shell_at_this_structure_and_k_point_eV": 0.64, "nearest_and_most_shifted_atoms": {"columns": "atom, x, y and z (Å from the defect's middle), and initial-state shift (eV; C 1s, S 2p and Si 2p) from its own site in the perfect crystal, or for one of the defect's own atoms from its reference", "rows": ["C1 -0.926 0.931 0.926 -1.81", "S2 0.926 -0.931 -0.926 -0.23", "Si3 0.458 1.807 1.809 +0.13", "Si4 -1.809 1.807 -0.458 +0.13", "Si5 -1.808 -0.459 1.808 +0.14", "Si6 2.208 -2.212 0.496 +0.88", "Si7 -0.496 -2.212 -2.208 +0.88", "Si8 2.206 0.498 -2.206 +0.88", "Si9 -0.594 3.299 3.303 -0.28", "Si10 -3.302 3.299 0.594 -0.28", "Si11 -3.300 0.592 3.300 -0.28", "Si12 0.845 -3.560 -3.557 +0.07", "Si13 3.557 -3.560 -0.845 +0.07", "Si14 3.557 -0.845 -3.557 +0.08", "Si15 2.019 3.192 0.597 +0.00", "Si16 -0.596 3.192 -2.019 +0.00", "Si17 -1.959 4.665 1.960 -0.17", "Si18 -4.670 1.956 1.959 -0.17"]}, "references": {"C_Si(0)": "One C lies on a 4-fold site of Si, with 4 Si at 2.01 to 2.02 Å.", "S_Si(0)": "One S lies on a 4-fold site of Si, with 4 Si at 2.39 to 2.49 Å."}, "primitive_cell_Å": ["0.0000 2.7221 -2.7221", "-2.7221 -2.7221 0.0000", "0.0000 2.7221 2.7221"], "supercell_matrix": [[-3, -6, -3], [-3, 0, 3], [-3, 0, -3]], "nearest_image_Å": 16.3}, "run_times": ["r²SCAN relaxation in VASP, with core levels and a triplet's single point, 2 runs (216 atoms): 1,373 to 1,467 s each on 16 vCPUs (AMD EPYC, Intel Xeon).", "r²SCAN relaxation of the perfect cell in VASP, with core levels and Bader charges (216 atoms): 645 s on 16 vCPUs (AMD EPYC).", "r²SCAN relaxation in VASP, with core levels, a triplet's single point and Bader charges (216 atoms): 1,351 s on 16 vCPUs (AMD EPYC).", "r²SCAN single point in VASP, and its Bader charges in critic2 (216 atoms): 600 s on 16 vCPUs (AMD EPYC).", "r²SCAN single points without a core hole and with each, in VASP, from a semilocal warm-up, 4 runs (216 atoms): 893 to 1,594 s each on 16 vCPUs (AMD EPYC, Intel Xeon).", "HSE06 single point without a core hole, in VASP, from a semilocal warm-up, 4 runs (216 atoms): 1,350 to 2,198 s each on 16 vCPUs (AMD EPYC, Intel Xeon).", "HSE06 single point with a core hole, in VASP, from a semilocal warm-up, 6 runs (216 atoms): 1,386 to 2,420 s each on 16 vCPUs (AMD EPYC, Intel Xeon).", "PBEsol single points without a core hole and with each, in VASP, from a semilocal warm-up, 4 runs (216 atoms): 415 to 1,038 s each on 16 vCPUs (AMD EPYC).", "PBEsol single point without a core hole, in VASP, from a semilocal warm-up (216 atoms): 205 s on 16 vCPUs (AMD EPYC)."]}